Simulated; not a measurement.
{"formula": "Ta4Co5As5", "space_group": "I-4", "property": "point defect", "of": {"defect": "Si on As's site", "site": ["As", "8g", 0.0946, 0.2124, 0.7512]}, "method": {"name": "HSE06 supercell at one k-point, with the atoms held where r²SCAN left them after a search in PBEsol, and corrected for its size", "program": "VASP 6.6.1, with our DFT code for the band gap and the permittivities, and pydefect 0.10.1 for the correction"}, "notes": ["This method has missed carriers that trap themselves on low-spin Co in its oxides, so it may miss one on Co here, and a level near a band edge may in truth be deeper.", "Each charge's spin was chosen at a k-point that splits degenerate levels, and in PBEsol unless another came close there, so a higher one may be the true one. Only the nearest neighbours are listed, so longer bonds may be left out.", "HSE06 may make the gap of a non-magnetic compound of Co far too wide, as it does pyrite's by over 1 eV, so levels may lie nearer one edge or both than is given.", "The remaining notes are on the crystal's structure and ground state.", "The gap in r²SCAN is typically 20 to 30% too narrow, by our tests."], "caution": "Some of these results are doubtful; see the notes after them.", "values": {"host_band_gap_eV": 1.89, "stable_charges": [1, 0, -1], "transition_levels": [{"charges": "+1/0", "above_valence_band_eV": 0.77, "below_conduction_band_eV": 1.12}, {"charges": "0/-1", "above_valence_band_eV": 1.14, "below_conduction_band_eV": 0.75}]}, "structure": {"cell": {"a": 8.854, "c": 5.656}, "sites": [["Ta", "8g", 0.0979, 0.2003, 0.2517], ["Co", "2a", 0, 0, 0], ["Co", "8g", 0.1061, 0.7095, 0.4876], ["As", "2c", 0, 0.5, 0.25], ["As", "8g", 0.0946, 0.2124, 0.7512]], "relaxed_in": "r²SCAN", "starting_structure": "a calculated one from the Open Quantum Materials Database"}, "ground_state": {"method": "r²SCAN", "program": "our DFT code", "energy_above_hull_meV_per_atom": 0, "magnetic_order": "none"}, "notes_on_the_results": {"notes": ["Charges from +1 to −1 were calculated, in a supercell of 56 atoms whose images lie 10.5 Å apart. There, at one mean-value k-point, away from Γ, VASP relaxed ten defect structures with PBEsol, and then, with r²SCAN, the best at each charge that the defect held. A relaxation stops, often at its first step in the second functional, once it is predicted to gain under 4 meV more in the first or 8 meV in the second, and that gain is counted. One that runs out of steps may have up to 50 meV left. The size correction (after Kumagai and Oba) uses a static permittivity of 25. Of two sites it is on the one that is lowest at a charge of −1, by 0.36 eV in PBEsol. Its other charges were started only there, and on another site its levels may differ.", "VASP then ran HSE06 on three of the defect's structures and on the perfect cell, with the atoms held. Those are the states that were stable in r²SCAN or might become so, and the hybrid hasn't tested any other charge. The valence-band top is the perfect cell's highest level, moved by r²SCAN's step from its k-point to the true top, and the gap of 1.9 eV is HSE06's by our DFT code. These values leave out spin–orbit coupling, which narrows the ground state's gap by 0.02 eV.", "As the Fermi level rises through the gap, the defect's charge goes from +1 to 0, then −1. (+1/0) lies 0.77 eV above the valence-band top and 1.12 eV below the conduction-band bottom. (0/−1) lies 1.14 eV above the valence-band top and 0.75 eV below the conduction-band bottom.", "Counting from the valence-band top, the study from r²SCAN's energies, in the same gap, has (+1/0) at 0.62 eV; (0/−1) at 0.91 eV. Not all of that study's levels are settled.", "At a charge of −1, it has 4 Co at 2.38 to 2.49 Å and 5 Ta at 2.78 to 2.86 Å, where As had 4 Co at 2.39 to 2.49 Å and 5 Ta at 2.80 to 2.90 Å. At a charge of 0, with one unpaired electron and 65% of the atoms' spin on one Co, it has 4 Co at 2.34 to 2.45 Å and 5 Ta at 2.77 to 2.82 Å, where As had 4 Co at 2.39 to 2.49 Å and 5 Ta at 2.80 to 2.90 Å. At a charge of +1, with two unpaired electrons and 64% of the atoms' spin on two Co, it has 4 Co at 2.39 to 2.46 Å and 5 Ta at 2.78 to 2.82 Å, where As had 4 Co at 2.39 to 2.49 Å and 5 Ta at 2.80 to 2.90 Å.", "At a charge of +1, HSE06 leaves a force of 1.0 eV/Å, net of any in the perfect cell, on an atom, so that state might gain up to some tenths of an eV by relaxing."], "on_the_method": {"known_error": "Only two deep acceptors' levels were checked, which were 0.06 and 0.13 eV deeper than measured."}}, "run_times": {"this_property": ["Our DFT code, r²SCAN single point (14 atoms, 45 k-points): 15 s on 4 vCPUs (AMD EPYC).", "Our DFT code, HSE06 single point with band energies (14 atoms, 81 k-points, bands at 7 k-points): 3.9 min on 16 vCPUs (AMD EPYC).", "Our DFT code, r²SCAN single point with band energies (14 atoms, 5×5×5 k-mesh, bands at 4 k-points): 26 s on 4 vCPUs (AMD EPYC).", "Our DFT code, r²SCAN DFPT Γ-point phonons, permittivity and Born charges with their ground state (14 atoms, 96 k-points, further k-points of its own for the field's response): 77 s on 16 vCPUs (AMD EPYC).", "pydefect, finite-size charge corrections, 13 runs: 2 to 4 s each on 4 vCPUs (AMD EPYC), summing to 39 s.", "Its runs, timed or not, include those on the perfect crystal, and the semilocal search for the defect's structures."]}}